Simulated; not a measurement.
{"formula": "K6TaAs4", "space_group": "P6_3mc", "property": "electric field gradients and quadrupole couplings", "method": {"name": "r²SCAN+rVV10", "program": "dft", "known_error": "In our tests on 74 crystals, none a known magnet or with a U, 83 quadrupole couplings lay typically 10% from the measured ones, but small ones can be far off, and in four salts with nearly degenerate d orbitals Fe's Mössbauer splittings were mostly 1.6 to 3 times too large."}, "notes": ["The gradients are for atoms at rest. Vzz is the tensor's principal value of largest size. A coupling is the size of eQVzz/h, for the isotope's tabulated quadrupole moment Q (Stone, IAEA, INDC(NDS)-0833, 2021). A site's number counts its element's sites in the structure's order.", "Spin–orbit coupling is left out, which can move the gradients at and beside Ta. In our tests it moved some heavy elements' by next to nothing, and Bi's in Bi₂Se₃ by over half.", "The gradients are those of the magnetic state, whose order, uneven filling of the orbitals or slight distortion can give a site a gradient or an asymmetry that the structure's symmetry forbids. Where it makes a site's atoms differ, the largest is given. An NQR line leaves out the hyperfine field of that order, which would split it.", "The remaining notes are on the crystal's structure and ground state.", "r²SCAN+rVV10 can give a metal moments that are too large, or that the real one lacks, and can choose the wrong order."], "caution": "Some of these results are doubtful; see the notes after them.", "values": {"sites": {"K1": {"Vzz_1e21_V_per_m2": 1.8, "asymmetry": 0.51, "isotope": "39K", "quadrupole_coupling_size_MHz": 2.63, "highest_NQR_line_MHz": 1.37}, "K2": {"Vzz_1e21_V_per_m2": -2.32, "asymmetry": 0.0, "isotope": "39K", "quadrupole_coupling_size_MHz": 3.39, "highest_NQR_line_MHz": 1.69}, "Ta": {"Vzz_1e21_V_per_m2": 2.22, "asymmetry": 0.0, "isotope": "181Ta", "quadrupole_coupling_size_MHz": 171, "highest_NQR_line_MHz": 36.5}, "As1": {"Vzz_1e21_V_per_m2": -13.9, "asymmetry": 0.0, "Vzz_axis": "along c (towards a neighbouring Ta)", "isotope": "75As", "quadrupole_coupling_size_MHz": 104, "highest_NQR_line_MHz": 52.1}, "As2": {"Vzz_1e21_V_per_m2": -9.9, "asymmetry": 0.94, "Vzz_axis": "towards a neighbouring Ta", "isotope": "75As", "quadrupole_coupling_size_MHz": 74.4, "highest_NQR_line_MHz": 42.3}}}, "structure": {"cell": {"a": 10.349, "c": 8.093}, "sites": [["K", "6c", 0.1444, 0.8556, 0], ["K", "6c", 0.4689, 0.5311, 0.3136], ["Ta", "2b", "1/3", "2/3", 0.7028], ["As", "2b", "1/3", "2/3", 0.0069], ["As", "6c", 0.2013, 0.7987, 0.6097]], "relaxed_in": "r²SCAN+rVV10", "starting_structure": "a calculated one from the Alexandria database"}, "ground_state": {"method": "r²SCAN+rVV10", "program": "dft", "energy_above_hull_meV_per_atom": 13, "magnetic_order": "ferromagnetic", "kind_of_order_is_decided_in_this_method": false}, "notes_on_the_results": {"notes": ["By Löwdin's projections, As1's p orbital along the axis of Vzz holds 1.45 electrons, and the two across it 1.42 each on average; As2's p orbital along the axis of Vzz holds 1.45 electrons, and the two across it 1.45 each on average. These counts move charge from anions to cations, so they compare only between sites with like neighbours, and to about 0.03 electron. In our tests an imbalance of under 0.2 electron followed the gradient poorly.", "At K1, K2 and Ta, a coarser mesh of k-points may change the gradient by up to a quarter, or by 0.04 × 10²¹ V/m² where it is small.", "Where the asymmetry is near 1, Vzz's sign and axis say little.", "The remaining notes are on the crystal's structure and ground state.", "The ground state's Fermi level lies less than 0.1 eV below a gap of about 1.3 eV, with 2 holes between them for every 22 atoms."]}, "run_times": {"this_property": ["r²SCAN+rVV10 single point with electric field gradients, 2 runs (22 atoms, spin-polarised): 87 s (150 k-points) and 7.3 min (288 k-points) on 16 vCPUs.", "r²SCAN+rVV10 single point (22 atoms, 150 k-points, spin-polarised): 4.7 min on 16 vCPUs (Intel Xeon).", "Together these used 3.6 vCPU-hours."]}}